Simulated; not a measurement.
{"formula": "KNaReH9", "space_group": "Pnma", "property": "electric field gradients and quadrupole couplings", "method": {"name": "r²SCAN", "program": "dft", "known_error": "In our tests on 74 crystals, 83 quadrupole couplings of various elements lay typically 10% from the measured ones, and within 25% four times in five, though small ones can be far off."}, "notes": ["The gradients are for atoms at rest. Vzz is the tensor's principal value of largest size. A coupling is the size of eQVzz/h, for the isotope's tabulated quadrupole moment Q (Stone, IAEA, INDC(NDS)-0833, 2021). A site's number counts its element's sites in the structure's order. The gradients are calculated with harder PAW data than usual, which can change the gradients at elements other than Re by about a tenth.", "Spin–orbit coupling is left out, which can move the gradients at and beside Re. In our tests it moved some heavy elements' by next to nothing, and Bi's in Bi₂Se₃ by over half.", "Our tests had no ²H.", "The remaining notes are on the crystal's structure and ground state.", "The gap in r²SCAN is typically 20 to 30% too narrow, by our tests.", "With spin–orbit coupling a gap in r²SCAN is usually too narrow, so it needn't be nearer the real one than the gap without."], "values": {"sites": {"K": {"Vzz_1e21_V_per_m2": 0.52, "asymmetry": 0.59, "isotope": "39K", "quadrupole_coupling_size_MHz": 0.759, "highest_NQR_line_MHz": 0.401}, "Na": {"Vzz_1e21_V_per_m2": -0.25, "asymmetry": 0.32, "isotope": "23Na", "quadrupole_coupling_size_MHz": 0.637, "highest_NQR_line_MHz": 0.324}, "Re": {"Vzz_1e21_V_per_m2": -3.22, "asymmetry": 0.39, "Vzz_axis": "at 25° to the line to its nearest atom, an H", "isotope": "187Re", "quadrupole_coupling_size_MHz": 151, "highest_NQR_line_MHz": 44.0}, "H1": {"Vzz_1e21_V_per_m2": 1.28, "asymmetry": 0.08, "isotope": "2H", "quadrupole_coupling_size_MHz": 0.088, "highest_NQR_line_MHz": 0.068}, "H2": {"Vzz_1e21_V_per_m2": 1.23, "asymmetry": 0.07, "isotope": "2H", "quadrupole_coupling_size_MHz": 0.085, "highest_NQR_line_MHz": 0.065}, "H3": {"Vzz_1e21_V_per_m2": 1.29, "asymmetry": 0.06, "isotope": "2H", "quadrupole_coupling_size_MHz": 0.089, "highest_NQR_line_MHz": 0.068}, "H4": {"Vzz_1e21_V_per_m2": 1.17, "asymmetry": 0.04, "isotope": "2H", "quadrupole_coupling_size_MHz": 0.081, "highest_NQR_line_MHz": 0.061}, "H5": {"Vzz_1e21_V_per_m2": 1.18, "asymmetry": 0.05, "isotope": "2H", "quadrupole_coupling_size_MHz": 0.081, "highest_NQR_line_MHz": 0.062}, "H6": {"Vzz_1e21_V_per_m2": 1.19, "asymmetry": 0.01, "isotope": "2H", "quadrupole_coupling_size_MHz": 0.082, "highest_NQR_line_MHz": 0.062}}}, "structure": {"cell": {"a": 9.122, "b": 5.386, "c": 10.078}, "sites": [["K", "4c", 0.0313, 0.25, 0.1734], ["Na", "4c", 0.1337, 0.25, 0.5748], ["Re", "4c", 0.2698, 0.25, 0.8826], ["H", "4c", 0.088, 0.25, 0.8667], ["H", "4c", 0.3383, 0.25, 0.0372], ["H", "4c", 0.3752, 0.25, 0.7484], ["H", "8d", 0.0973, 0.5299, 0.394], ["H", "8d", 0.1909, 0.0212, 0.9737], ["H", "8d", 0.2172, 0.0283, 0.7732]], "relaxed_in": "r²SCAN", "starting_structure": "a calculated one from the Materials Project"}, "ground_state": {"method": "r²SCAN", "program": "dft", "energy_above_hull_meV_per_atom": 0, "magnetic_order": "none"}, "notes_on_the_results": {"notes": ["By Löwdin's projections, Re's d orbitals hold 6.11 electrons, and dxy + dx²−y² − (dxz + dyz)/2 − dz² is −0.02, with z along the axis of Vzz. These counts move charge from anions to cations, so they compare only between sites with like neighbours, and to about 0.03 electron. A positive imbalance makes Vzz more positive, but uneven p orbitals, which aren't counted, often outweigh it."]}, "run_times": {"this_property": ["r²SCAN single point with electric field gradients (48 atoms, 90 k-points, 800 eV cutoff): 23 s on 16 vCPUs (AMD EPYC).", "r²SCAN single point (48 atoms, 90 k-points): 13 s on 16 vCPUs (AMD EPYC).", "Together these used 9.6 vCPU-minutes."]}}